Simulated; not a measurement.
{"material": "amorphous Ta₆₁Sr₃₉ oxide", "nominal_atomic_percent": {"O": 65.69, "Sr": 13.38, "Ta": 20.93}, "how_its_cells_were_made": "The learned potential PET-MAD-S 1.6 cooled 6 melts of about 97 atoms (starting temperature 4300 to 4400 K) at 95 to 97 K/ps, with its pressure corrected to DFT's, to 45% of their starting temperature, and then to 300 K in a few ps. VASP, in r²SCAN+rVV10 without spin, then relaxed each glass's atoms and volume at 0 K. Springs kept the hot anions from pairing. So fast a quench leaves more disorder than a real glass has, and the composition may really crystallise or unmix.", "cell": "Number 1 of 6. One cell's values scatter about the glass's.", "atoms_in_the_cell": {"O": 63, "Sr": 13, "Ta": 20}, "structure": {"method": "A learned potential's quench, last relaxed in r²SCAN+rVV10 by our DFT code.", "cubic_cell_side_angstrom": 11.277, "positions_angstrom": {"O": [[10.99, 4.1, 8.87], [3.44, 10.36, 9.12], [2.16, 3.1, 2.82], [4.76, 7.19, 4.2], [10.18, 6.18, 3.75], [1.93, 9.74, 11.14], [0.59, 9.77, 6.54], [4.56, 1.89, 6.13], [2.49, 0.45, 1.49], [10.26, 8.52, 2.51], [6.08, 8.33, 1.88], [5.33, 4.68, 3.27], [8.64, 0.87, 9.01], [5.78, 4.67, 6.06], [0.48, 7.39, 5.57], [11.04, 5.38, 0.19], [10.11, 9.53, 8.38], [2.33, 1.39, 10.33], [10.08, 2.5, 5.0], [4.86, 10.56, 0.42], [4.5, 3.15, 11.14], [5.39, 8.47, 10.06], [4.01, 10.05, 4.62], [8.7, 5.42, 10.0], [11.0, 1.15, 2.6], [4.74, 1.62, 2.98], [1.99, 4.27, 10.76], [9.92, 10.48, 11.02], [9.9, 3.8, 2.82], [5.04, 1.06, 9.28], [5.86, 3.47, 8.36], [2.09, 0.63, 4.44], [7.06, 1.8, 10.69], [11.13, 1.49, 7.81], [9.19, 8.57, 5.8], [6.53, 9.38, 5.2], [5.26, 7.52, 7.23], [1.38, 6.81, 2.56], [10.9, 6.76, 8.03], [3.15, 2.29, 8.03], [8.52, 0.25, 3.96], [3.01, 8.52, 6.32], [3.95, 6.31, 1.52], [7.43, 3.0, 3.87], [0.42, 4.61, 5.52], [2.81, 7.54, 9.04], [7.49, 10.71, 1.22], [10.59, 7.68, 10.48], [5.0, 10.01, 7.27], [1.21, 9.37, 3.89], [10.16, 1.93, 10.69], [8.51, 4.92, 5.65], [7.33, 6.27, 3.56], [8.58, 1.73, 1.48], [8.35, 3.2, 8.19], [3.57, 4.65, 8.52], [2.58, 0.05, 6.88], [8.19, 7.87, 8.71], [6.5, 0.83, 7.24], [8.05, 8.17, 0.26], [3.06, 4.34, 5.85], [7.52, 10.22, 10.06], [6.68, 5.51, 1.03]], "Sr": [[8.11, 9.1, 3.44], [0.85, 10.81, 8.78], [7.66, 9.92, 7.37], [0.35, 3.15, 1.02], [7.24, 5.64, 8.0], [9.04, 6.11, 1.47], [2.07, 6.8, 0.12], [0.32, 10.33, 1.64], [1.23, 2.33, 6.04], [1.89, 6.09, 7.18], [2.95, 5.26, 3.6], [6.26, 3.01, 1.43], [6.21, 0.7, 4.65]], "Ta": [[6.45, 9.4, 0.3], [4.32, 3.65, 7.02], [4.26, 8.57, 8.58], [10.43, 5.76, 9.76], [3.2, 11.06, 10.98], [9.41, 1.75, 3.29], [10.62, 8.34, 6.88], [9.99, 2.44, 8.86], [0.18, 7.63, 3.65], [8.54, 0.59, 11.16], [3.2, 3.2, 9.93], [5.64, 6.43, 2.22], [4.9, 8.51, 5.48], [2.93, 1.45, 2.98], [2.2, 10.07, 5.39], [10.09, 4.45, 4.67], [4.35, 0.55, 7.6], [9.12, 8.78, 10.04], [6.88, 1.93, 8.77], [6.85, 4.67, 4.5]]}}, "density": {"method": "The volume that VASP's r²SCAN+rVV10 gave after the learned potential's quench.", "known_error": "It was 4% from the measured density (root mean square) in 45 oxide glasses and dense films.", "g_per_cm3": 6.68}, "thermal_conductivity": {"method": "Calculated by the harmonic theory of Allen and Feldman, in r²SCAN+rVV10 without spin, by our plane-wave PAW DFT code. That relaxed the cell's atoms again at its volume, to 0.003 eV/Å, and found its force constants by perturbation theory, at 500 eV and Γ. They were interpolated to 4×4×4 wavevectors, with the long-ranged forces of the Born charges. A mode's diffusivity sums its couplings to the others by the heat flux, and we gave that sum's delta function a Gaussian's standard deviation of 1 meV, which is four spacings of the lower half of the modes. The modes have Bose–Einstein statistics, and the structure is frozen at every temperature. Anharmonicity, the long free paths of sound waves, any electrons' heat and a film's interfaces are left out.", "known_error": "It usually reads low, and it failed its check on films. For about 55 bulk oxide glasses at room temperature, it gave a median 0.8 of the measured value, and 0.65 to 1.1 for eight in ten. About a quarter of those were measured as diffusivities, which we multiplied by our own heat capacities. For 19 oxide and nitride films the median was 0.8 too, but that range was 0.5 to 1.6, and it predicted the changes between one laboratory's films no better than assuming none. In–Zn and In–Ga–Zn oxides read 0.45 to 0.75, and no oxide of Hf or Zr could be checked. Other temperatures are nearly unchecked, and the cold values can be much lower still, as Si₃N₄'s was at 100 K.", "at_300_k_w_per_m_k": 0.57, "along_x_y_and_z_at_300_k_w_per_m_k": [0.591, 0.559, 0.561], "by_temperature_w_per_m_k": {"100 K": 0.328, "150 K": 0.419, "200 K": 0.485, "250 K": 0.534, "300 K": 0.57, "400 K": 0.617, "500 K": 0.644, "600 K": 0.66}}, "dielectric_response": {"method": "Perturbation theory in r²SCAN+rVV10 by our DFT code, on a shifted 2×2×2 mesh, with the ions' part from the harmonic modes at Γ. One soft mode can dominate that part in a cell.", "known_error": "These weren't themselves checked against measurements. In 356 oxide cells both constants were a median 2% above those of a method in VASP, whose static constant erred by about 25% against measured oxides. That one was 1.6 to 1.8 times too high for five of nine films with much La or Zr, and only 0.4 to 0.6 of the four highest measured constants, those of Nb₂O₅, SrTa₂O₆, LaLuO₃ and a bismuth borate.", "electronic_dielectric_constant": 3.64, "static_dielectric_constant": 13.6, "mean_born_charges_e": {"O": -2.2, "Sr": 2.68, "Ta": 5.18}}, "run_times": ["r²SCAN+rVV10 relaxation, perturbation theory with a field and Allen–Feldman sums in our DFT code (96 atoms): 530 s on 16 vCPUs (AMD EPYC)."]}